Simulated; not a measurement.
{"formula": "MnFePd3", "space_group": "C2/m", "property": "electric field gradients and quadrupole couplings", "method": {"name": "r²SCAN", "program": "our DFT code", "known_error": "In our tests on 74 crystals, none a known magnet or with a U, 83 quadrupole couplings lay typically 10% from the measured ones, but small ones can be far off, and in four salts with nearly degenerate d orbitals Fe's Mössbauer splittings were mostly 1.6 to 3 times too large."}, "notes": ["The gradients are for atoms at rest. Vzz is the tensor's principal value of largest size. A coupling is the size of eQVzz/h, for the isotope's tabulated quadrupole moment Q (Stone, IAEA, INDC(NDS)-0833, 2021). A site's number counts its element's sites in the structure's order.", "The gradients are those of the magnetic state, whose order, uneven filling of the orbitals or slight distortion can give a site a gradient or an asymmetry that the structure's symmetry forbids. Where it makes a site's atoms differ, the largest is given. An NQR line leaves out the hyperfine field of that order, which would split it.", "The remaining notes are on the crystal's structure and ground state.", "r²SCAN puts the magnetic metals Cr, Fe and Co too low in energy beside many of their compounds, so one that has been made can seem unstable, most of all where that element is among its competing phases.", "r²SCAN can give a metal moments that are too large, or that the real one lacks, and can choose the wrong order."], "caution": "Some of these results are doubtful; see the notes after them.", "structure": {"cell": {"a": 13.528, "b": 3.958, "c": 5.426, "beta": 97.02}, "sites": [["Mn", "4i", 0.1991, 0, 0.3438], ["Fe", "4i", 0.4084, 0, 0.9694], ["Pd", "4i", 0.0035, 0, 0.2471], ["Pd", "4i", 0.2037, 0, 0.849], ["Pd", "4i", 0.3945, 0, 0.4599]], "relaxed_in": "r²SCAN", "starting_structure": "a calculated one from the Alexandria database"}, "values": {"sites": {"Mn": {"Vzz_1e21_V_per_m2": -2.2, "asymmetry": 0.26, "Vzz_axis": "at 28° to its shortest bond (to Pd)", "isotope": "55Mn", "quadrupole_coupling_size_MHz": 17.5, "highest_NQR_line_MHz": 5.19}, "Fe": {"Vzz_1e21_V_per_m2": -5.67, "asymmetry": 0.27}, "Pd1": {"Vzz_1e21_V_per_m2": -2.56, "asymmetry": 0.56, "isotope": "105Pd", "quadrupole_coupling_size_MHz": 40.8, "highest_NQR_line_MHz": 11.6}, "Pd2": {"Vzz_1e21_V_per_m2": 5.42, "asymmetry": 0.42, "isotope": "105Pd", "quadrupole_coupling_size_MHz": 86.5, "highest_NQR_line_MHz": 25.1}, "Pd3": {"Vzz_1e21_V_per_m2": 3.64, "asymmetry": 0.2, "isotope": "105Pd", "quadrupole_coupling_size_MHz": 58.1, "highest_NQR_line_MHz": 17.3}}}, "ground_state": {"method": "r²SCAN", "program": "our DFT code", "energy_above_hull_meV_per_atom": 41, "magnetic_order": "antiferromagnetic"}, "notes_on_the_results": {"notes": ["By Löwdin's projections, Mn's d orbitals hold 5.44 electrons, and dxy + dx²−y² − (dxz + dyz)/2 − dz² is −0.03, with z along the axis of Vzz. These counts move charge from anions to cations, so they compare only between sites with like neighbours, and to about 0.03 electron. A positive imbalance makes Vzz more positive, but uneven p orbitals, which aren't counted, often outweigh it.", "The gradient at Pd1, Pd2 and Pd3 is what is left of large parts that cancel. In our repeats of gradients over 0.3 × 10²¹ V/m² that passed our other checks, our DFT code's and VASP's sizes differed by over a quarter at 3 of 36 sites of Pd and 12 of 55 of Pt.", "At Fe, Pd1, Pd2 and Pd3, a coarser mesh of k-points may change the gradient by up to a quarter, or by 0.04 × 10²¹ V/m² where it is small."]}, "run_times": {"this_property": ["Our DFT code, r²SCAN single point with electric field gradients, 2 runs (20 atoms, spin-polarised): 67 s (324 k-points) and 1.8 min (640 k-points) on 16 vCPUs (AMD EPYC).", "Our DFT code, r²SCAN single point (20 atoms, 324 k-points, spin-polarised): 89 s on 16 vCPUs (AMD EPYC).", "Together these used 70 vCPU-minutes."]}}